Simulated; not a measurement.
{"formula": "Li5V(PO4)2F2", "space_group": "P2_1/c", "property": "magnetic ordering temperature, exchange couplings and magnons", "method": {"name": "r²SCAN+U (U = 1 eV on V) fit to collinear orders' energies, with a classical Monte Carlo", "program": "The DFT code and UppASD 6.0.2", "known_error": "On oxides and fluorides with a U it was mostly too low, and came within a quarter of the measured ordering temperature for 7 of 9 in our first test but only 1 of 11 in a second, where it gave 0.1 to 2 times the measured one, and it was far too high for a ferromagnetic iodide."}, "notes": ["These values belong to the calculated collinear order, which may well not be the real one, and another order would have others.", "The couplings are from the energies of collinear orders, with the relaxed crystal held. 12 runs were made, in cells of up to 144 atoms. The k-meshes have 8 to 16 points.", "The Curie–Weiss temperature is much rougher than an ordering temperature, and can have the wrong sign where couplings compete.", "A coupling's neighbours are the number of such pairs that an atom of its first site has, on average.", "With the same couplings, quantum spins S would have mean-field and Curie–Weiss temperatures (S + 1)/S times as large as these classical ones.", "With a U the couplings and magnons may still be too strong. Classical spins order too low, which can hide that in the temperature.", "An element's sites are numbered as they come in the structure.", "The remaining notes are on the crystal's structure and ground state.", "In our tests on oxides, the gap in r²SCAN with a U missed measured ones by 0.5 eV on average, and was about as often too wide as too narrow.", "r²SCAN+U can choose the wrong magnetic order, or give one to a crystal that really has none."], "caution": "Some of these results are doubtful; see the notes after them.", "structure": {"cell": {"a": 6.362, "b": 10.755, "c": 10.357, "beta": 89.95}, "sites": [["Li", "2a", 0, 0, 0], ["Li", "2c", 0, 0, 0.5], ["Li", "4e", 0.0095, 0.166, 0.2689], ["Li", "4e", 0.2408, 0.0825, 0.7724], ["Li", "4e", 0.2446, 0.7237, 0.0258], ["Li", "4e", 0.4628, 0.6629, 0.2556], ["V", "2b", 0.5, 0, 0], ["V", "2d", 0.5, 0, 0.5], ["P", "4e", 0.2405, 0.5792, 0.7443], ["P", "4e", 0.248, 0.2448, 0.5237], ["O", "4e", 0.0454, 0.5122, 0.6951], ["O", "4e", 0.053, 0.1836, 0.4679], ["O", "4e", 0.2379, 0.7181, 0.7159], ["O", "4e", 0.2572, 0.2441, 0.6719], ["O", "4e", 0.261, 0.1186, 0.9744], ["O", "4e", 0.2619, 0.5565, 0.8915], ["O", "4e", 0.4405, 0.5176, 0.6842], ["O", "4e", 0.4426, 0.1766, 0.4651], ["F", "4e", 0.2741, 0.5293, 0.133], ["F", "4e", 0.2889, 0.625, 0.4401]], "relaxed_in": "r²SCAN+U (U = 1 eV on V)", "starting_structure": "a measured one from the Crystallography Open Database"}, "values": {"curie_temperature_K": null, "mean_field_temperature_K": null, "curie_weiss_temperature_K": -1.2, "model_keeps_the_order": null, "magnon_bandwidth_meV": null, "mean_spins_with_what_they_induce_μB": {"V1": 2.0, "V2": 2.0}, "chief_couplings": [{"pair": "V1–V2", "distance_Å": 5.18, "neighbours": 2, "spins": "opposed", "J_meV": -0.16}, {"pair": "V1–V2", "distance_Å": 5.38, "neighbours": 2, "spins": "opposed", "J_meV": -0.01}, {"pair": "V1–V2", "distance_Å": 8.2, "neighbours": 2, "spins": "opposed", "J_meV": 0.01}, {"pair": "V2–V2", "distance_Å": 7.47, "neighbours": 4, "spins": "parallel", "J_meV": 0.01}]}, "ground_state": {"method": "r²SCAN+U", "program": "dft", "energy_above_hull_meV_per_atom": 5, "magnetic_order": "ferrimagnetic", "kind_of_order_is_decided_in_this_method": false}, "notes_on_the_results": {"notes": ["They are fitted to E = −Σ J e·e over pairs of unit vectors, so a positive J favours parallel spins. There are 7 couplings, out to 8.2 Å, which take in those of longer bonds. Of the couplings, 3 are too small to tell from none, and taken as none. The fit has no separate term for one bond within that reach, at 8.21 Å, so its coupling is either missing or taken in by others. The fit misses the energies by 0.01 meV per spin, where those energies span 0.37 meV per spin.", "All of one atom's couplings add up to: V1 +0.32, V2 +0.35 meV. In such a sum each counts as positive where it favours this order. In the model, parallel spins lie 0.32 meV per spin above this order, with the structure held.", "Cooled in UppASD, the model ends in another collinear order, 0.01 meV per spin below this order. That gain is 8.3% of the cooled state's energy. In that state the V1–V2 pairs at 8.20 Å that are opposed in this order have a mean cosine of +1.00. The gain is under twice what the fit misses its own energies by, so it doesn't show which state is really lower.", "In a classical Monte Carlo (UppASD) the cooled state orders at 0.66 K, against 1.4 K in mean field. Since that state isn't the collinear order that was calculated, neither of its temperatures is given as a value.", "The remaining notes are on the crystal's structure and ground state.", "The magnetic order is undecided, since the lowest states are too close to rank with confidence. Its opposed V moments are equal, as in an antiferromagnet, and it counts as ferrimagnetic only because no symmetry relates their sites."]}, "run_times": {"this_property": ["r²SCAN+U single point, 12 runs (spin-polarised): from 22 s (72 atoms, 16 k-points) to 79 s (144 atoms, 8 k-points) on 16 vCPUs (AMD EPYC), summing to 8.0 min.", "UppASD, classical Heisenberg Monte Carlo temperature scan with the model's ground state (4 spins and 16 couplings per cell, supercells of some thousands of spins): 32 s on 16 vCPUs (AMD EPYC).", "Together these used 2.3 vCPU-hours."]}}